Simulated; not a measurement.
{"series": "Ta(CH3)2Cl*, on the clean faces of conductors", "what_changes": "the face", "about": "These values are gathered from the members' own records, and the series may have further members that aren't given here. A pair of members is compared in the methods that have both. The methods disagree on it if two put it in opposite orders, each by more than any stated margin, and it's otherwise too close to tell if one is within that margin. Signs are counted likewise. A percentage is null where the mean size is within the margin. Agreement between methods doesn't show that they're right.", "quantities": [{"quantity": "the energy of Ta(solid) + 2 CH4(g) + HCl(g) → Ta(CH3)2Cl* + 1.5 H2(g), in eV", "methods_and_checks": ["Plane-wave PAW DFT. rev-vdW-DF2 made the structures and vibrations, from starts that learned potentials proposed, and r²SCAN+rVV10, optB88-vdW and RPBE are single points on those structures. optB88-vdW is close kin to rev-vdW-DF2, so their agreement shows little, and RPBE has no dispersion, so it binds large fragments too weakly. A star marks what is adsorbed. Each fragment is alone in its cell on a clean face, where a film that grows is crowded and rough. Energies are electronic, with no zero-point energy unless they say so. Against 9 binding energies of H, O and small molecules on Ru, Rh and Ir, derived from measurements, the mean absolute error was 0.33 eV (29% of the mean size) in rev-vdW-DF2, 0.49 (43%) in r²SCAN+rVV10, 0.33 (29%) in optB88-vdW and 0.29 (25%) in RPBE. In rev-vdW-DF2, all of them were too strong. RPBE's error is mostly that of NH₃ and two alkanes, which it binds too weakly or not at all. In rev-vdW-DF2, 7 differences between them of over 0.2 eV (0.61 on average) were 25% off, and 100% had the right sign. So rev-vdW-DF2 missed our pass mark (0.2 eV and 25%, with differences under 50% off and 85% right in sign). Trends between faces are barely tested. No measured case had a halogen, a precursor or a large ligand, or was on Mo or a compound. In all 26 whole reactions that were checked against tabulated enthalpies (of metal halides, carbonyls and RuO₄), all four methods put the way from the gaseous precursor to the film too far uphill, by a mean 1.6 to 1.9 eV a molecule (47% to 57% of the mean size). Their spread doesn't show this error, and how it's shared among the steps is unknown."], "members": [{"member": "Al₃Ta(110)", "rev-vdW-DF2": -0.02, "r²SCAN+rVV10": -0.09, "optB88-vdW": -0.13, "RPBE": 0.97}, {"member": "TaSi₂(10-12)", "note": "It moves distant atoms of the slab by up to 0.92 Å, so its energy may include a change of the face itself.", "rev-vdW-DF2": -0.55, "r²SCAN+rVV10": -0.85, "optB88-vdW": -0.61, "RPBE": 0.5}, {"member": "ε-TaN(10-11)", "rev-vdW-DF2": -1.71, "r²SCAN+rVV10": -1.94, "optB88-vdW": -1.84, "RPBE": -0.44}], "agreement": {"margin": 0.05, "all methods but RPBE": {"on_each_member's_sign": {"agree": 2, "disagree": 0, "too_close_to_tell": 1}, "on_each_pair's_order": {"agree": 3, "disagree": 0}}, "all methods": {"on_each_member's_sign": {"agree": 1, "disagree": 2}, "on_each_pair's_order": {"agree": 3, "disagree": 0}}, "r²SCAN+rVV10 against rev-vdW-DF2": {"on_each_member's_sign": {"agree": 2, "disagree": 0, "too_close_to_tell": 1}, "on_each_pair's_order": {"agree": 3, "disagree": 0}, "mean_difference": -0.2, "mean_absolute_difference_as_percent_of_the_mean_size": 26.3, "mean_absolute_difference_in_changes_between_members_as_percent_of_their_mean_size": 13.6}, "optB88-vdW against rev-vdW-DF2": {"on_each_member's_sign": {"agree": 2, "disagree": 0, "too_close_to_tell": 1}, "on_each_pair's_order": {"agree": 3, "disagree": 0}, "mean_difference": -0.1, "mean_absolute_difference_as_percent_of_the_mean_size": 13.2, "mean_absolute_difference_in_changes_between_members_as_percent_of_their_mean_size": 4.1}, "RPBE against rev-vdW-DF2": {"on_each_member's_sign": {"agree": 1, "disagree": 1, "too_close_to_tell": 1}, "on_each_pair's_order": {"agree": 3, "disagree": 0}, "mean_difference": 1.1, "mean_absolute_difference_as_percent_of_the_mean_size": 145.2, "mean_absolute_difference_in_changes_between_members_as_percent_of_their_mean_size": 16.6}}}]}